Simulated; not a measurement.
{"formula": "HfTiCSb", "space_group": "P6_3mc", "property": "orbital make-up of the electronic states", "method": {"name": "r²SCAN, with Löwdin's projections of the states", "program": "our DFT code", "known_error": "In our tests on 61 crystals, our DFT code and VASP agreed within 0.05 eV on a centre and 1 point on a share nine times in ten, but another choice of orbitals often changes a share by 10 to 60% of itself, and typically moves a centre by 0.1 eV, or by 0.3 for an early metal's d and 0.7 for a metal's p."}, "notes": ["Our DFT code projects the states on free atoms' orbitals, made orthogonal by Löwdin's method, and our own script averages over energy, so counts and shares are approximate.", "A shell's centre is the mean energy of the middle 80% of its filled states, over all its element's atoms, and its marks are the means around their 10% and 90% points. Its count includes its share of the bonds, so a formally empty shell has one too.", "Energies are from the Fermi level, and states are counted down to −17 eV. A shell may have gaps between its marks, so its centre is a mean and needn't be a level. Weight in a distant band can pull a mark far out, and the centre too.", "Densities of states are of both spins, and are converged to about 5%, except beside narrow peaks and in dips. Those at the Fermi level are averaged over about 0.1 eV, so beside a steep edge they take in its tail.", "The rest of the states lies in shells that aren't named, such as most elements' outer s, or in no orbital, as between the atoms. Most metals' empty p shells aren't projected on, so their neighbours' counts and shares take in part of that weight.", "These states are calculated without spin–orbit coupling, which would split Hf 5d and Sb 5p."], "structure": {"cell": {"a": 3.337, "c": 13.393}, "sites": [["Hf", "2b", "1/3", "2/3", 0], ["Ti", "2b", "1/3", "2/3", 0.3299], ["C", "2a", 0, 0, 0.41], ["Sb", "2b", "1/3", "2/3", 0.6714]], "relaxed_in": "r²SCAN", "starting_structure": "a calculated one from the Open Quantum Materials Database"}, "values": {"filled_shells": {"Hf 5d": {"electrons_per_atom": 3.1, "centre_eV": null, "lower_mark_eV": null, "upper_mark_eV": -0.6}, "Ti 3d": {"electrons_per_atom": 2.9, "centre_eV": -2.48, "lower_mark_eV": -6.6, "upper_mark_eV": -0.3}, "C 2p": {"electrons_per_atom": 3.4, "centre_eV": -3.65, "lower_mark_eV": -5.3, "upper_mark_eV": -2.7}, "Sb 5s": {"electrons_per_atom": 1.6, "centre_eV": -10.03, "lower_mark_eV": -12.1, "upper_mark_eV": -5.6}, "Sb 5p": {"electrons_per_atom": 3.5, "centre_eV": -3.7, "lower_mark_eV": null, "upper_mark_eV": -1.0}}, "states_at_the_fermi_level_per_eV_per_atom": 0.55, "mean_states_per_eV_per_atom_in_ranges_from_the_fermi_level": {"−1.5 to 0 eV": 0.38, "−0.3 to 0 eV": 0.56, "0 to 0.3 eV": 0.53, "0 to 1.5 eV": 0.55}, "shares_at_the_fermi_level_percent": {"Ti 3d": 44, "Sb 5p": 25, "Hf 5d": 23, "C 2p": 4, "Sb 5s": 1, "the rest": 3}, "states_at_the_fermi_level_per_eV_per_atom_of_its_element": {"Hf 5d": 0.51, "Ti 3d": 0.96, "C 2p": 0.089, "Sb 5s": 0.025, "Sb 5p": 0.55}}, "ground_state": {"method": "r²SCAN", "program": "our DFT code", "energy_above_hull_meV_per_atom": 39, "magnetic_order": "none"}, "notes_on_the_results": {"notes": ["Part of Hf 5d lies far down, among the s bands, which pull its lower mark down to −9.4 eV, and can pull its centre too, which comes out at −3.47 eV, so neither is given as a value.", "Part of Sb 5p lies far down, among the s bands, which pull its lower mark down to −7.0 eV, so that isn't given as a value.", "Within 1.5 eV of the Fermi level the density of states, per eV and atom and averaged over about 0.1 eV, is highest (0.78) at +1.10 eV. Within 1.5 eV of the Fermi level it is lowest (0.23) at −1.15 eV."]}, "run_times": {"this_property": ["Our DFT code, r²SCAN single point with density of states (8 atoms, 432 k-points, 2,645-point k-mesh for the density of states): 60 s on 4 vCPUs (AMD EPYC)."]}}